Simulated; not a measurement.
{"formula": "YMg2Al9", "space_group": "R-3m", "property": "plasma frequency and Fermi velocity", "method": {"name": "r²SCAN", "program": "The DFT code and BoltzTraP2 26.3.1", "known_error": "In our tests on 28 metals, its plasma frequencies missed the measured ones by 13% in the median and were mostly too high, most of all in the magnets Fe and FeSn, at 1.7 and 2.6 times the measured."}, "notes": ["BoltzTraP2 interpolated the bands from 1794 irreducible k-points. The sums over the Fermi surface are at 300 K, without spin–orbit coupling. The plasma frequency is Drude's, unscreened. All electrons are taken to have one mean free path λ, which isn't calculated. Correlations that make electrons heavier are left out."], "values": {"plasma_frequency_eV": 5.93, "rms_fermi_velocity_1e5_m_per_s": 7.6, "resistivity_times_mean_free_path_1e-16_ohm_m2": 11.5, "lowest_plasma_frequency_eV": 5.83, "highest_plasma_frequency_eV": 6.15, "resistivity_times_mean_free_path_along_best_axis_1e-16_ohm_m2": 10.7, "resistivity_times_mean_free_path_along_worst_axis_1e-16_ohm_m2": 12.0}, "structure": {"cell": {"a": 5.442, "c": 26.123}, "sites": [["Y", "3a", 0, 0, 0], ["Mg", "6c", 0, 0, 0.1446], ["Al", "3b", 0, 0, 0.5], ["Al", "6c", 0, 0, 0.3346], ["Al", "18h", 0.1646, 0.8354, 0.2496]], "relaxed_in": "r²SCAN", "starting_structure": "a calculated one from the Alexandria database"}, "ground_state": {"method": "r²SCAN", "program": "dft", "energy_above_hull_meV_per_atom": 42, "magnetic_order": "none"}, "notes_on_the_results": {"notes": ["The plasma frequency is 5.83 eV in the ab plane and 6.15 along c, with a root mean square of 5.93. On their own k-mesh, these sums have 0.43 states per eV and atom at the Fermi level.", "The resistivity times λ is 12.0 × 10⁻¹⁶ Ω m² in the ab plane and 10.7 along c, with a harmonic mean of 11.5."]}, "run_times": {"this_property": ["r²SCAN single point with band energies (12 atoms, 196 k-points, bands at 48 k-points): 13 s on 4 vCPUs (AMD EPYC).", "r²SCAN single point with band energies, 8 runs (12 atoms, 196 k-points): from 7 s (bands at 98 k-points) to 27 s (bands at 1,794 k-points) on 16 vCPUs (AMD EPYC), summing to 1.7 min.", "BoltzTraP2, band interpolation and Boltzmann transport, 5 runs (12 atoms, 8 bands): from 7 s (48 irreducible k-points) to 31 s (1,794 irreducible k-points) on 4 vCPUs, summing to 79 s.", "Together these used 33 vCPU-minutes."]}}